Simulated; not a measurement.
{"formula": "Tl2MgHgCl6", "space_group": "P2_1/c", "property": "electric field gradients and quadrupole couplings", "method": {"name": "r²SCAN+rVV10", "program": "dft", "known_error": "These runs use's own PAW data, which differ from the ground state's."}, "notes": ["The gradients are for atoms at rest. Vzz is the tensor's principal value of largest size. A coupling is the size of eQVzz/h, for the isotope's tabulated quadrupole moment Q (Stone, IAEA, INDC(NDS)-0833, 2021). A site's number counts its element's sites in the structure's order.", "Spin–orbit coupling is left out, which can move the gradients at and beside Tl and Hg. In our tests it moved some heavy elements' by next to nothing, and Bi's in Bi₂Se₃ by over half.", "We haven't compared a gradient at Tl and Hg with measurement, so the known error doesn't cover it.", "The remaining notes are on the crystal's structure and ground state.", "Without spin–orbit coupling, the gap in r²SCAN+rVV10 of a halide of Tl or Pb is typically about 10% too narrow."], "structure": {"cell": {"a": 6.996, "b": 7.165, "c": 12.383, "beta": 124.08}, "sites": [["Tl", "4e", 0.2631, 0.0559, 0.7499], ["Mg", "2a", 0, 0, 0], ["Hg", "2d", 0.5, 0, 0.5], ["Cl", "4e", 0.1786, -0.0004, 0.2401], ["Cl", "4e", 0.2209, 0.7077, 0.0283], ["Cl", "4e", 0.3226, 0.1934, 0.0305]], "relaxed_in": "r²SCAN+rVV10", "starting_structure": "a calculated one from the Alexandria database"}, "values": {"sites": {"Tl": {"Vzz_1e21_V_per_m2": 4.26, "asymmetry": 0.73}, "Mg": {"Vzz_1e21_V_per_m2": 0.198, "asymmetry": 0.52, "isotope": "25Mg", "quadrupole_coupling_size_MHz": 0.951, "highest_NQR_line_MHz": 0.272}, "Hg": {"Vzz_1e21_V_per_m2": 5.48, "asymmetry": 0.58, "Vzz_axis": "towards a neighbouring Cl", "isotope": "201Hg", "quadrupole_coupling_size_MHz": 51.3, "highest_NQR_line_MHz": 27.0}, "Cl1": {"Vzz_1e21_V_per_m2": 9.56, "asymmetry": 0.18, "isotope": "35Cl", "quadrupole_coupling_size_MHz": 18.9, "highest_NQR_line_MHz": 9.5}, "Cl2": {"Vzz_1e21_V_per_m2": 11.1, "asymmetry": 0.04, "isotope": "35Cl", "quadrupole_coupling_size_MHz": 21.9, "highest_NQR_line_MHz": 11.0}, "Cl3": {"Vzz_1e21_V_per_m2": 10.6, "asymmetry": 0.04, "isotope": "35Cl", "quadrupole_coupling_size_MHz": 20.9, "highest_NQR_line_MHz": 10.4}}}, "ground_state": {"method": "r²SCAN+rVV10", "program": "dft", "energy_above_hull_meV_per_atom": 35, "magnetic_order": "none"}, "run_times": {"this_property": ["r²SCAN+rVV10 single point with electric field gradients (20 atoms, 72 k-points): 24 s on 4 vCPUs (Intel Xeon)."]}}